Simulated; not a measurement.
{"series": "Wet etching by water, with 3 further water molecules: SiF₂ in a ring of NH and SiH₂", "what_changes": "the ring's size", "about": "These values are gathered from the members' own records, and the series may have further members that aren't given here. A pair of members is compared in the methods that have both. The methods disagree on it if two put it in opposite orders, each by more than any stated margin, and it's otherwise too close to tell if one is within that margin. Signs are counted likewise. A percentage is null where the mean size is within the margin. Agreement between methods doesn't show that they're right.", "quantities": [{"quantity": "the free-energy barrier at 25 °C, in kJ/mol, as the largest rise from the separate reactants, their complex or an intermediate", "methods_and_checks": ["Each cluster is a free molecule, whose name gives the bond that breaks after a dash, or as atoms 1 and 2 of its SMILES, and one step's rate isn't a film's etch rate. The functionals' values are def2-TZVPD single points by PySCF 2.15.1, in SMD water unless another continuum is named, on B3LYP-D4's structures, which a learned potential proposed, and with B3LYP-D4's vibrations. Any CCSD(T) is Psi4 1.11's DLPNO, with MP2's correction to the basis limit and ωB97M-V's solvation. The separate reactants are the cluster alone, and the etchant with its waters, each at 1 mol/L but for water, which is pure. Every method's barrier is along the path whose top is the lowest found by ωB97M-V, though it may start from a minimum beside that path, and every method's highest free energy is on that same path, which needn't be the lowest by the other methods. These calculations missed their check against measurements. ωB97M-V's barriers are 13 kJ/mol (17%) off on average for molecules in water, and order 49 of 53 clearly different pairs rightly, but its differences are about as far off as the measured ones are large. Against films' etch rates it's 27 kJ/mol (30%) off for Si, Ge and their compounds, and 44 (54%) too low for metals' oxides. It orders only 24 of 35 clear pairs of films rightly, and wrongly makes nitride faster than silica in dilute HF, and Ge slower than Si in H₂O₂."], "members": [{"member": "SiF₂–NH in the ring SiF₂NH(SiH₂NH)", "note": "Associative.", "ωB97M-V": 27.6, "PBE0-D3(BJ)": 29.0, "r²SCAN-D4": 23.7, "LC-ωPBE-D3(BJ)": 29.1, "CCSD(T)": 36.1, "ωB97M-V in C-PCM": 34.1}, {"member": "SiF₂–NH in the ring SiF₂NH(SiH₂NH)₂", "note": "Associative.", "ωB97M-V": 56.7, "PBE0-D3(BJ)": 57.2, "r²SCAN-D4": 52.5, "LC-ωPBE-D3(BJ)": 54.5, "ωB97M-V in C-PCM": 64.3}, {"member": "SiF₂–NH in the ring SiF₂NH(SiH₂NH)₃", "note": "Associative.", "ωB97M-V": 38.8, "PBE0-D3(BJ)": 41.4, "r²SCAN-D4": 37.5, "LC-ωPBE-D3(BJ)": 40.4, "ωB97M-V in C-PCM": 45.7}], "agreement": {"margin": 4.0, "all methods": {"on_each_member's_sign": {"agree": 3, "disagree": 0}, "on_each_pair's_order": {"agree": 3, "disagree": 0}}, "PBE0-D3(BJ) against ωB97M-V": {"on_each_member's_sign": {"agree": 3, "disagree": 0}, "on_each_pair's_order": {"agree": 3, "disagree": 0}, "mean_difference": 1.5, "mean_absolute_difference_as_percent_of_the_mean_size": 3.7, "mean_absolute_difference_in_changes_between_members_as_percent_of_their_mean_size": 7.2}, "r²SCAN-D4 against ωB97M-V": {"on_each_member's_sign": {"agree": 3, "disagree": 0}, "on_each_pair's_order": {"agree": 3, "disagree": 0}, "mean_difference": -3.13, "mean_absolute_difference_as_percent_of_the_mean_size": 7.6, "mean_absolute_difference_in_changes_between_members_as_percent_of_their_mean_size": 10.0}, "LC-ωPBE-D3(BJ) against ωB97M-V": {"on_each_member's_sign": {"agree": 3, "disagree": 0}, "on_each_pair's_order": {"agree": 3, "disagree": 0}, "mean_difference": 0.3, "mean_absolute_difference_as_percent_of_the_mean_size": 4.3, "mean_absolute_difference_in_changes_between_members_as_percent_of_their_mean_size": 13.1}, "ωB97M-V in C-PCM against ωB97M-V": {"on_each_member's_sign": {"agree": 3, "disagree": 0}, "on_each_pair's_order": {"agree": 3, "disagree": 0}, "mean_difference": 7.0, "mean_absolute_difference_as_percent_of_the_mean_size": 17.1, "mean_absolute_difference_in_changes_between_members_as_percent_of_their_mean_size": 3.8}}}, {"quantity": "the path's highest free energy above the separate reactants at 25 °C, in kJ/mol", "methods_and_checks": ["Each cluster is a free molecule, whose name gives the bond that breaks after a dash, or as atoms 1 and 2 of its SMILES, and one step's rate isn't a film's etch rate. The functionals' values are def2-TZVPD single points by PySCF 2.15.1, in SMD water unless another continuum is named, on B3LYP-D4's structures, which a learned potential proposed, and with B3LYP-D4's vibrations. Any CCSD(T) is Psi4 1.11's DLPNO, with MP2's correction to the basis limit and ωB97M-V's solvation. The separate reactants are the cluster alone, and the etchant with its waters, each at 1 mol/L but for water, which is pure. Every method's barrier is along the path whose top is the lowest found by ωB97M-V, though it may start from a minimum beside that path, and every method's highest free energy is on that same path, which needn't be the lowest by the other methods. These calculations missed their check against measurements. ωB97M-V's barriers are 13 kJ/mol (17%) off on average for molecules in water, and order 49 of 53 clearly different pairs rightly, but its differences are about as far off as the measured ones are large. Against films' etch rates it's 27 kJ/mol (30%) off for Si, Ge and their compounds, and 44 (54%) too low for metals' oxides. It orders only 24 of 35 clear pairs of films rightly, and wrongly makes nitride faster than silica in dilute HF, and Ge slower than Si in H₂O₂."], "members": [{"member": "SiF₂–NH in the ring SiF₂NH(SiH₂NH)", "ωB97M-V": 27.6, "PBE0-D3(BJ)": 29.0, "r²SCAN-D4": 23.7, "LC-ωPBE-D3(BJ)": 29.1, "CCSD(T)": 36.1, "ωB97M-V in C-PCM": 34.1}, {"member": "SiF₂–NH in the ring SiF₂NH(SiH₂NH)₂", "ωB97M-V": 56.7, "PBE0-D3(BJ)": 57.2, "r²SCAN-D4": 52.5, "LC-ωPBE-D3(BJ)": 54.5, "ωB97M-V in C-PCM": 64.3}, {"member": "SiF₂–NH in the ring SiF₂NH(SiH₂NH)₃", "ωB97M-V": 38.8, "PBE0-D3(BJ)": 41.4, "r²SCAN-D4": 37.5, "LC-ωPBE-D3(BJ)": 40.4, "ωB97M-V in C-PCM": 45.7}], "agreement": {"margin": 4.0, "all methods": {"on_each_member's_sign": {"agree": 3, "disagree": 0}, "on_each_pair's_order": {"agree": 3, "disagree": 0}}, "PBE0-D3(BJ) against ωB97M-V": {"on_each_member's_sign": {"agree": 3, "disagree": 0}, "on_each_pair's_order": {"agree": 3, "disagree": 0}, "mean_difference": 1.5, "mean_absolute_difference_as_percent_of_the_mean_size": 3.7, "mean_absolute_difference_in_changes_between_members_as_percent_of_their_mean_size": 7.2}, "r²SCAN-D4 against ωB97M-V": {"on_each_member's_sign": {"agree": 3, "disagree": 0}, "on_each_pair's_order": {"agree": 3, "disagree": 0}, "mean_difference": -3.13, "mean_absolute_difference_as_percent_of_the_mean_size": 7.6, "mean_absolute_difference_in_changes_between_members_as_percent_of_their_mean_size": 10.0}, "LC-ωPBE-D3(BJ) against ωB97M-V": {"on_each_member's_sign": {"agree": 3, "disagree": 0}, "on_each_pair's_order": {"agree": 3, "disagree": 0}, "mean_difference": 0.3, "mean_absolute_difference_as_percent_of_the_mean_size": 4.3, "mean_absolute_difference_in_changes_between_members_as_percent_of_their_mean_size": 13.1}, "ωB97M-V in C-PCM against ωB97M-V": {"on_each_member's_sign": {"agree": 3, "disagree": 0}, "on_each_pair's_order": {"agree": 3, "disagree": 0}, "mean_difference": 7.0, "mean_absolute_difference_as_percent_of_the_mean_size": 17.1, "mean_absolute_difference_in_changes_between_members_as_percent_of_their_mean_size": 3.8}}}, {"quantity": "the free energy of the whole reaction with the neutral reagent, between separate molecules with no explicit water at 25 °C, in kJ/mol", "methods_and_checks": ["Each cluster is a free molecule, whose name gives the bond that breaks after a dash, or as atoms 1 and 2 of its SMILES, and one step's rate isn't a film's etch rate. The functionals' values are def2-TZVPD single points by PySCF 2.15.1, in SMD water unless another continuum is named, on B3LYP-D4's structures, which a learned potential proposed, and with B3LYP-D4's vibrations. Any CCSD(T) is Psi4 1.11's DLPNO, with MP2's correction to the basis limit and ωB97M-V's solvation. The separate reactants are the cluster alone, and the etchant with its waters, each at 1 mol/L but for water, which is pure.", "Against eight measured equilibria, ωB97M-V's net reactions are 28 kJ/mol (109%) too favourable for the four in which HF replaces a borate's OH, and 6 (47%) off on average for the rest."], "members": [{"member": "SiF₂–NH in the ring SiF₂NH(SiH₂NH)", "ωB97M-V": -97.2, "PBE0-D3(BJ)": -97.6, "r²SCAN-D4": -105.7, "LC-ωPBE-D3(BJ)": -94.6, "CCSD(T)": -97.1, "ωB97M-V in C-PCM": -100.3}, {"member": "SiF₂–NH in the ring SiF₂NH(SiH₂NH)₂", "ωB97M-V": -27.5, "PBE0-D3(BJ)": -31.9, "r²SCAN-D4": -37.4, "LC-ωPBE-D3(BJ)": -24.6, "CCSD(T)": -24.8, "ωB97M-V in C-PCM": -32.3}, {"member": "SiF₂–NH in the ring SiF₂NH(SiH₂NH)₃", "ωB97M-V": -18.0, "PBE0-D3(BJ)": -22.9, "r²SCAN-D4": -28.4, "LC-ωPBE-D3(BJ)": -18.3, "CCSD(T)": -15.2, "ωB97M-V in C-PCM": -20.2}], "agreement": {"margin": 4.0, "all methods": {"on_each_member's_sign": {"agree": 3, "disagree": 0}, "on_each_pair's_order": {"agree": 3, "disagree": 0}}, "PBE0-D3(BJ) against ωB97M-V": {"on_each_member's_sign": {"agree": 3, "disagree": 0}, "on_each_pair's_order": {"agree": 3, "disagree": 0}, "mean_difference": -3.23, "mean_absolute_difference_as_percent_of_the_mean_size": 6.8, "mean_absolute_difference_in_changes_between_members_as_percent_of_their_mean_size": 5.7}, "r²SCAN-D4 against ωB97M-V": {"on_each_member's_sign": {"agree": 3, "disagree": 0}, "on_each_pair's_order": {"agree": 3, "disagree": 0}, "mean_difference": -9.6, "mean_absolute_difference_as_percent_of_the_mean_size": 20.2, "mean_absolute_difference_in_changes_between_members_as_percent_of_their_mean_size": 2.4}, "LC-ωPBE-D3(BJ) against ωB97M-V": {"on_each_member's_sign": {"agree": 3, "disagree": 0}, "on_each_pair's_order": {"agree": 3, "disagree": 0}, "mean_difference": 1.73, "mean_absolute_difference_as_percent_of_the_mean_size": 4.1, "mean_absolute_difference_in_changes_between_members_as_percent_of_their_mean_size": 4.0}, "CCSD(T) against ωB97M-V": {"on_each_member's_sign": {"agree": 3, "disagree": 0}, "on_each_pair's_order": {"agree": 3, "disagree": 0}, "mean_difference": 1.87, "mean_absolute_difference_as_percent_of_the_mean_size": 3.9, "mean_absolute_difference_in_changes_between_members_as_percent_of_their_mean_size": 3.4}, "ωB97M-V in C-PCM against ωB97M-V": {"on_each_member's_sign": {"agree": 3, "disagree": 0}, "on_each_pair's_order": {"agree": 3, "disagree": 0}, "mean_difference": -3.37, "mean_absolute_difference_as_percent_of_the_mean_size": 7.1, "mean_absolute_difference_in_changes_between_members_as_percent_of_their_mean_size": 3.3}}}]}